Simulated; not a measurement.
{"film": "amorphous InGaZnO₄ of low density (4.75 g/cm³)", "defect": "an oxygen vacancy", "method": "Plane-wave PAW DFT in VASP 6.6.1, with the potentials In_d, Ga_d_GW, Zn, O and H, at 450 eV, in a periodic amorphous cell of about 72 metal atoms, made self-consistent at the one k-point (¼, ¼, ¼). Each run begins with a rough one in PBEsol, which in a charged cell gives a BRMIX warning, as it starts from neutral atoms. Every run is a single point at a structure that r²SCAN relaxed in our DFT code, in a cell that a learned potential had quenched. A defect's structure is a minimum from a search about one site. It needn't be the lowest there, nor its charge the stable one. The cell has one defect for about 100 O, and a uniform background cancels any charge. Its O are matched to the perfect film's by the least movement, which also names any vacant site, and a distance from the defect is from the nearest of that site and its H. r²SCAN and LAK are meta-GGAs, and HSE06 is a screened hybrid. A hyperfine coupling, as ESR or ENDOR sees it, is between the cell's one unpaired electron and a nucleus, with the atoms at rest, scalar relativity and no spin–orbit coupling. It has an isotropic (Fermi contact) part and a dipolar one, and its principal values include both. The core's polarisation is included for O, and left out for the metals. The nuclear g-factors are 5.586 for ¹H, −0.758 for ¹⁷O, 1.231 for ¹¹⁵In, 1.344 for ⁶⁹Ga and 0.350 for ⁶⁷Zn, from PySCF's table. An atom's spin is that within its own sphere, so the atoms' spins add up to less than one, and H's small sphere holds only about 37% of a neutral H atom's. The spread is the share of the atoms over which the spin lies, by the participation ratio of their spins' sizes. The pattern's standard deviation is that in field of all the ESR lines together, resolved splittings included, from the couplings of all the cell's In, Ga and H, taken as those isotopes, over all directions, at a g of 2 and in a much greater field. It isn't one line's width, and where one nucleus gives most of it, ESR may see separate lines. In, Ga and Zn count as bonded to O within 2.65, 2.35 and 2.5 Å, and to H within 2.45, 2.2 and 2.25, and H to O within 1.3.", "film's_making": "The film is modelled by 8 cubic, periodic and stoichiometric cells of 168 atoms, with no surface and no hydrogen of their own. A learned potential cooled each from a melt, at 10 K/ps from 1,900 to 700 K, in a swollen box that it then released, which left it less dense, with wider voids. r²SCAN relaxed the cells to zero pressure, though a cube keeps a shear stress of about 1 GPa, and aged them: it put a vacancy (neutral, and +2) or a proton at each O, or a hydride beside each metal atom, relaxed, undid that and relaxed again, and kept any form that was over 0.04 eV lower with no O–O or metal–metal bond. A wider search can still find lower ones. A sputtered or ALD film isn't made so, and its structure may differ.", "known_errors": "Such a form is almost never the stable one, and many sites have none. Of about 2,100, 99% lay over the mean of the two neighbouring charges in HSE06, and a neutral H atom by 1.7 to 3.2 eV. In eight small radicals in r²SCAN, each element's largest principal values were on average within 3% of those of PySCF with all electrons. In another, whose spin lies in a p orbital of O, r²SCAN's isotropic part there was 50% too large, and HSE06's 4%. At a Zn with spin in its d shell, the core's term that is left out can exceed the isotropic coupling. In six defects' cells in r²SCAN, four k-points moved the largest isotropic coupling by at most 3%, though in three the gap closed, so a larger cell, which wasn't tried, might not hold the electron so. LAK's and HSE06's values are at r²SCAN's structure, and would differ at their own. No second code has repeated a film.", "lab_check": "Against the largest principal values at ten nuclei, of interstitial Zn in ZnSe, H in CaF₂, muonium in MgO and the radicals ZnH, GaO and InO, HSE06's median miss was 5%, with eight within 30%, which passes our bars of 15% and three quarters. r²SCAN's was 5%, and LAK's 6%. But the only Ga and In among them, in GaO and InO, were 46 and 68% too small in HSE06, 30 and 44% in r²SCAN, and 10 and 12% in LAK. We found no measured coupling of a vacancy, or in a film.", "series": "Hyperfine couplings: oxygen vacancies in amorphous InGaZnO₄ of low density (4.75 g/cm³)", "cell": {"name": "cell 8, site 141", "atoms_with_no_defect": "In24 Ga24 Zn24 O96", "side_Å": 13.98, "film's_density_g/cm³": 4.75}, "charge": "+1", "metals_about_the_vacant_site_in_the_perfect_film": "In2Ga", "atoms_within_4_Å_of_the_defect_or_described_below,_by_their_numbers_in_this_cell,_xyz_in_Å": "the vacant site: 0.00 0.00 0.00; In 0: -0.72 -0.05 -1.67; Ga 35: -1.48 0.66 1.18; O 161: 1.91 1.76 0.31; O 159: 1.09 0.37 -2.50; O 111: -1.74 -0.94 2.05; O 107: 1.48 -0.12 2.50; O 79: 0.87 -2.54 1.34; Zn 67: 1.16 1.86 2.08; O 81: -0.76 1.99 2.20; In 3: 2.58 -1.29 1.10; O 105: -0.07 -2.03 -2.34; O 164: -2.97 1.35 0.43; O 127: 2.72 -1.59 -1.05; O 140: -1.47 2.03 -2.21; Ga 40: 1.68 -1.40 -2.58; In 2: 0.00 -1.60 2.99; O 163: -2.76 -0.32 -1.96; In 22: 2.41 1.80 -1.87; Ga 44: -3.08 1.50 -1.45; Ga 41: -1.70 3.13 3.33", "electrons": "one more than O²⁻, OH⁻, H⁻ and H₂ need", "spin's_spread": {"r²SCAN": 0.049, "LAK": 0.05, "HSE06": 0.044}, "atom_with_the_most_spin_in_its_sphere": {"r²SCAN": "In 0", "LAK": "In 0", "HSE06": "In 0"}, "nuclei,_which_are_any_H_and_the_atoms_with_the_most_spin_or_contact_density": [{"nucleus": "¹¹⁵In of atom 0", "neighbours": "O at 2.04, 2.08, 2.19 and 2.28 Å; nearest metal Ga at 2.83 Å", "from_the_defect_Å": 1.82, "in_the_perfect_film": "O at 2.03, 2.07, 2.10, 2.19 and 2.21 Å; nearest metal Ga at 2.85 Å", "moved_from_there_Å": 0.33, "spin_in_s,_p_and_d": {"r²SCAN": "0.061 0.075 0.013", "LAK": "0.062 0.081 0.011", "HSE06": "0.072 0.077 0.014"}, "isotropic_coupling_MHz": {"r²SCAN": 1826, "LAK": 1763, "HSE06": 1958}, "principal_values_MHz": {"r²SCAN": [1740, 1746, 1993], "LAK": [1673, 1678, 1937], "HSE06": [1866, 1870, 2138]}}, {"nucleus": "⁶⁹Ga of atom 35", "neighbours": "O at 1.81, 1.82 and 1.84 Å; nearest metal In at 3.03 Å", "from_the_defect_Å": 2.0, "in_the_perfect_film": "O at 1.83, 1.83, 1.85 and 1.88 Å; nearest metal Zn at 2.99 Å", "moved_from_there_Å": 0.23, "spin_in_s,_p_and_d": {"r²SCAN": "0.039 0.073 0.014", "LAK": "0.039 0.070 0.014", "HSE06": "0.040 0.075 0.015"}, "isotropic_coupling_MHz": {"r²SCAN": 734, "LAK": 724, "HSE06": 725}, "principal_values_MHz": {"r²SCAN": [681, 682, 839], "LAK": [668, 669, 835], "HSE06": [670, 672, 832]}}, {"nucleus": "¹⁷O of atom 111", "neighbours_(and_how_many_O_each_metal_has)": "Ga at 1.84 Å (3 O), Zn at 1.92 Å (4 O), In at 2.08 Å (5 O)", "from_the_defect_Å": 2.85, "in_the_perfect_film": "Ga at 1.88 Å (4 O), Zn at 1.91 Å (4 O), In at 2.07 Å (5 O)", "moved_from_there_Å": 0.18, "spin_in_s,_p_and_d": {"r²SCAN": "0.004 0.060 0.000", "LAK": "0.004 0.064 0.000", "HSE06": "0.004 0.055 0.000"}, "isotropic_coupling_MHz": {"r²SCAN": -33.2, "LAK": -36.0, "HSE06": -31.3}, "principal_values_MHz": {"r²SCAN": [-20.9, -21.3, -57.2], "LAK": [-23.9, -24.3, -59.8], "HSE06": [-19.8, -20.1, -53.8]}}, {"nucleus": "¹⁷O of atom 164", "neighbours_(and_how_many_O_each_metal_has)": "Ga at 1.81 Å (3 O), Ga at 1.89 Å (4 O), In at 2.20 Å (5 O)", "from_the_defect_Å": 3.29, "in_the_perfect_film": "Ga at 1.83 Å (4 O), Ga at 1.87 Å (4 O), In at 2.18 Å (5 O)", "moved_from_there_Å": 0.24, "spin_in_s,_p_and_d": {"r²SCAN": "0.003 0.061 0.000", "LAK": "0.003 0.061 0.000", "HSE06": "0.003 0.059 0.000"}, "isotropic_coupling_MHz": {"r²SCAN": -24.8, "LAK": -28.3, "HSE06": -24.2}, "principal_values_MHz": {"r²SCAN": [-12.1, -12.4, -49.9], "LAK": [-16.3, -16.6, -52.1], "HSE06": [-11.8, -12.2, -48.5]}}, {"nucleus": "⁶⁹Ga of atom 44", "neighbours": "O at 1.81, 1.85, 1.89 and 1.91 Å; nearest metal In at 2.83 Å", "from_the_defect_Å": 3.72, "in_the_perfect_film": "O at 1.82, 1.86, 1.87 and 1.90 Å; nearest metal In at 2.85 Å", "moved_from_there_Å": 0.13, "spin_in_s,_p_and_d": {"r²SCAN": "-0.001 -0.002 0.000", "LAK": "-0.002 -0.003 0.000", "HSE06": "-0.001 -0.002 -0.001"}, "isotropic_coupling_MHz": {"r²SCAN": -23.6, "LAK": -26.9, "HSE06": -22.6}, "principal_values_MHz": {"r²SCAN": [-23.3, -23.6, -24.1], "LAK": [-26.5, -26.8, -27.4], "HSE06": [-22.3, -22.5, -22.9]}}, {"nucleus": "⁶⁹Ga of atom 41", "neighbours": "O at 1.83, 1.86, 1.86 and 1.86 Å; nearest metal In at 2.99 Å", "from_the_defect_Å": 4.88, "in_the_perfect_film": "O at 1.83, 1.83, 1.84 and 1.86 Å; nearest metal In at 2.99 Å", "moved_from_there_Å": 0.14, "spin_in_s,_p_and_d": {"r²SCAN": "0.001 0.002 0.001", "LAK": "0.001 0.002 0.001", "HSE06": "0.001 0.002 0.001"}, "isotropic_coupling_MHz": {"r²SCAN": 24.1, "LAK": 22.3, "HSE06": 23.6}, "principal_values_MHz": {"r²SCAN": [22.0, 22.4, 27.8], "LAK": [20.1, 20.5, 26.3], "HSE06": [21.6, 21.9, 27.1]}}], "ESR_pattern's_standard_deviation_mT": {"whole": {"r²SCAN": 190.1, "LAK": 183.7, "HSE06": 203.4}, "without_the_nucleus_that_adds_most": {"r²SCAN": 29.7, "LAK": 29.3, "HSE06": 29.3}}, "run_times": ["r²SCAN single point with spin, and hyperfine couplings, in VASP (167 atoms): 2,325 s on 16 vCPUs (AMD EPYC).", "LAK single point with spin, and hyperfine couplings, in VASP (167 atoms): 2,387 s on 16 vCPUs (AMD EPYC).", "HSE06 single point with spin, and hyperfine couplings, in VASP (167 atoms): 4,299 s on 32 vCPUs (AMD EPYC)."]}